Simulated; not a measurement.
{"formula": "CsTlCl2", "space_group": "R-3m", "property": "effective masses", "method": {"name": "r²SCAN+rVV10 without spin–orbit coupling or phonons, as the bare bands' conductivity masses, averaged over each edge's carriers at 300 K", "program": "The DFT code and BoltzTraP2 26.3.1", "known_error": "Without spin–orbit coupling, masses in compounds of Tl, Pb, Bi, Po or At can be far off, and in our tests on two lead chalcogenides were about four times the measured ones or more."}, "notes": ["A carrier's mass is the harmonic mean over directions.", "The distance to the next band is the least at one k-point, among the states within 0.1 eV of the edge.", "Spin–orbit coupling on its heavy atoms can change the masses markedly.", "Coordinates of k are in the reciprocal axes of the conventional cell.", "The remaining notes are on the crystal's structure and ground state.", "Without spin–orbit coupling, the gap in r²SCAN+rVV10 of a halide of Tl or Pb is typically about 10% too narrow.", "With spin–orbit coupling a gap in r²SCAN+rVV10 is usually too narrow, so it needn't be nearer the real one than the gap without."], "values": {"electron_mass_mₑ": 0.52, "electron_masses_by_direction_mₑ": {"in the ab plane": 0.47, "along c": 0.63}, "electron_density_of_states_mass_mₑ": 0.5, "effective_density_of_conduction_states_at_300_K_per_cm3": 9e+18, "conduction_bottom_at": "zone-boundary point k = (0, 0, 1.5)", "distance_to_the_next_conduction_band_eV": 1.96, "hole_mass_mₑ": 2.4, "hole_masses_by_direction_mₑ": {"in the ab plane": 2.3, "along c": 3.0}, "hole_density_of_states_mass_mₑ": 7.6, "effective_density_of_valence_states_at_300_K_per_cm3": 5.3e+20, "valence_top_at": "near k = (0.26, 0.26, 1.5)", "distance_to_the_next_valence_band_eV": 0.94}, "structure": {"cell": {"a": 4.705, "c": 22.835}, "sites": [["Cs", "3a", 0, 0, 0], ["Tl", "3b", 0, 0, 0.5], ["Cl", "6c", 0, 0, 0.2425]], "relaxed_in": "r²SCAN+rVV10", "starting_structure": "a calculated one from the Alexandria database"}, "ground_state": {"method": "r²SCAN+rVV10", "program": "dft", "energy_above_hull_meV_per_atom": 47, "magnetic_order": "none"}, "run_times": {"this_property": ["r²SCAN+rVV10 single point with band energies, 3 runs (4 atoms, 64 k-points): from 4 s (bands at 48 k-points) to 7 s (bands at 260 k-points) on 4 vCPUs, summing to 17 s.", "r²SCAN+rVV10 single point with band energies, 3 runs (4 atoms, 64 k-points): from 6 s (bands at 284 k-points) to 8 s (bands at 320 k-points) on 16 vCPUs (Intel Xeon), summing to 22 s.", "BoltzTraP2, band interpolation and Boltzmann transport (4 atoms, 2 bands, 552 irreducible k-points): 4 s on 4 vCPUs (AMD EPYC).", "Together these used 7.3 vCPU-minutes."]}}